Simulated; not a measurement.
{"series": "Substitutes for Al, and its vacancy, at the 30° Shockley partial (Al core) in AlAs", "what_changes": "the defect", "about": "These values are gathered from the members' own records, and the series may have further members that aren't given here. A pair of members is compared in the methods that have both. The methods disagree on it if two put it in opposite orders, each by more than any stated margin, and it's otherwise too close to tell if one is within that margin. Signs are counted likewise. A percentage is null where the mean size is within the margin. Agreement between methods doesn't show that they're right.", "quantities": [{"quantity": "the binding energy at the best place found, with the Fermi level at mid-gap unless a note says otherwise, in eV (positive for attraction)", "methods_and_checks": ["Plane-wave PAW DFT, on periodic arrays of dislocations 1 to 4 nm apart. r²SCAN relaxed the structures, and the other methods are single points. This kind of calculation missed its small check against measurements. In Si, r²SCAN binds neutral O 44% and neutral B 90% more strongly than measured, and neutral Au 53% more weakly, though measurements average over sites. A weaker check of sites, mostly against images of nitride alloys, passed with 9 of 10: in eight cases in GaN, AlN and diamond (four from one experiment) r²SCAN puts the solute on the observed side of the core, as its size alone would, and in GaN it picks the dislocation that gathers more Al, but not the one that gathers more Mg. Binding energies in other hosts, and the charge levels, are unchecked."], "members": [{"member": "vacancy", "note": "Its charge is +1 at the core and −2 in the perfect crystal. Its record lists doubts.", "r²SCAN": 2.66, "HSE06": 2.94, "dielectric-dependent r²SCAN hybrid": 2.85}, {"member": "Be", "note": "Its charge is +1 at the core and −1 in the perfect crystal. Its record lists doubts.", "r²SCAN": 0.68, "HSE06": 0.76, "dielectric-dependent r²SCAN hybrid": 0.8}, {"member": "B", "r²SCAN": 0.74, "HSE06": 0.69, "dielectric-dependent r²SCAN hybrid": 0.75}, {"member": "C", "note": "Its charge is +1 at the core and 0 in the perfect crystal. The guest has left its site and is bonded to Al, as when it changes places with a neighbour, both at the core and in the perfect crystal. Its record lists doubts.", "r²SCAN": 2.13, "HSE06": 2.27, "dielectric-dependent r²SCAN hybrid": 2.27}, {"member": "Mg", "note": "Its charge is +1 at the core and −1 in the perfect crystal. Its record lists doubts.", "r²SCAN": 0.53, "HSE06": 0.67, "dielectric-dependent r²SCAN hybrid": 0.64}, {"member": "Si", "note": "Its charge is +1 at the core and +1 in the perfect crystal. Its record lists doubts.", "r²SCAN": 1.1, "HSE06": 1.07, "dielectric-dependent r²SCAN hybrid": 1.13}, {"member": "P", "note": "Its charge is +2 at the core and +1 in the perfect crystal. The guest has left its site and is bonded to Al, as when it changes places with a neighbour, both at the core and in the perfect crystal. Its record lists doubts.", "r²SCAN": 1.76, "HSE06": 1.88, "dielectric-dependent r²SCAN hybrid": 1.89}, {"member": "Ti", "r²SCAN": 0.38, "HSE06": 0.35, "dielectric-dependent r²SCAN hybrid": 0.36}, {"member": "Cr", "note": "Its charge is +1 at the core and −1 in the perfect crystal. Its record lists doubts.", "r²SCAN": 0.82, "HSE06": 0.83, "dielectric-dependent r²SCAN hybrid": 0.84}, {"member": "Mn", "note": "Its charge is +1 at the core and −1 in the perfect crystal. Its record lists doubts.", "r²SCAN": 0.46, "HSE06": 0.62, "dielectric-dependent r²SCAN hybrid": 0.58}, {"member": "Fe", "note": "Its charge is +1 at the core and −1 in the perfect crystal. Its record lists doubts.", "r²SCAN": 0.65, "HSE06": 0.56, "dielectric-dependent r²SCAN hybrid": 0.63}, {"member": "Ni", "note": "Its charge is 0 at the core and −1 in the perfect crystal.", "r²SCAN": 1.06, "HSE06": 0.98, "dielectric-dependent r²SCAN hybrid": 0.92}, {"member": "Cu", "note": "Its charge is 0 at the core and −1 in the perfect crystal.", "r²SCAN": 1.42, "HSE06": 1.57, "dielectric-dependent r²SCAN hybrid": 1.52}, {"member": "Zn", "note": "Its charge is +1 at the core and −1 in the perfect crystal. Its record lists doubts.", "r²SCAN": 0.68, "HSE06": 0.81, "dielectric-dependent r²SCAN hybrid": 0.8}, {"member": "Ga", "r²SCAN": 0.33, "HSE06": 0.28, "dielectric-dependent r²SCAN hybrid": 0.33}, {"member": "Ge", "note": "Its charge is +1 at the core and +1 in the perfect crystal. Its record lists doubts.", "r²SCAN": 1.25, "HSE06": 1.2, "dielectric-dependent r²SCAN hybrid": 1.28}, {"member": "As", "note": "Its charge is +2 at the core and +1 in the perfect crystal. Its record lists doubts.", "r²SCAN": 1.7, "HSE06": 1.82, "dielectric-dependent r²SCAN hybrid": 1.83}, {"member": "Cd", "note": "Its charge is +1 at the core and −1 in the perfect crystal. Its record lists doubts.", "r²SCAN": 0.71, "HSE06": 0.85, "dielectric-dependent r²SCAN hybrid": 0.82}, {"member": "In", "r²SCAN": 0.21, "HSE06": 0.18, "dielectric-dependent r²SCAN hybrid": 0.2}, {"member": "Sn", "note": "Its charge is +1 at the core and +1 in the perfect crystal. Its record lists doubts.", "r²SCAN": 1.03, "HSE06": 1.0, "dielectric-dependent r²SCAN hybrid": 1.06}, {"member": "Au", "note": "Its charge is 0 at the core and −1 in the perfect crystal.", "r²SCAN": 1.87, "HSE06": 1.94, "dielectric-dependent r²SCAN hybrid": 1.96}], "agreement": {"margin": 0.03, "all methods": {"on_each_member's_sign": {"agree": 21, "disagree": 0}, "on_each_pair's_order": {"agree": 195, "disagree": 4, "too_close_to_tell": 11}}, "HSE06 against r²SCAN": {"on_each_member's_sign": {"agree": 21, "disagree": 0}, "on_each_pair's_order": {"agree": 196, "disagree": 4, "too_close_to_tell": 10}, "mean_difference": 0.0524, "mean_absolute_difference_as_percent_of_the_mean_size": 8.9, "mean_absolute_difference_in_changes_between_members_as_percent_of_their_mean_size": 15.9}, "dielectric-dependent r²SCAN hybrid against r²SCAN": {"on_each_member's_sign": {"agree": 21, "disagree": 0}, "on_each_pair's_order": {"agree": 198, "disagree": 2, "too_close_to_tell": 10}, "mean_difference": 0.0614, "mean_absolute_difference_as_percent_of_the_mean_size": 7.5, "mean_absolute_difference_in_changes_between_members_as_percent_of_their_mean_size": 11.7}}}]}